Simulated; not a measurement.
{"material": "Al0.75Sc0.25N with Zr on 6.25% of the cation sites and compensating vacancies on 2.08% of the cation sites, as a (0001) film at -2% biaxial strain", "series": ["Al0.75Sc0.25N with 3 X on cation sites and 1 cation vacancy, in a cell of 48 formula units, as a film at -2% strain: the element X changes", "Al0.75Sc0.25N with 3 Zr on cation sites and 1 cation vacancy, in a cell of 48 formula units, as a film: the strain changes"], "method": "Plane-wave PAW DFT in our DFT code, with static nuclei, in a neutral periodic cell of 48 formula units, Al32Sc12Zr3N48. Structures were searched with the learned potential PET-MAD, which also proposed the steps, and relaxed on r²SCAN+rVV10's forces at the k-point (¼, ¼, ¼). Values in r²SCAN, PBEsol and LDA are each relaxed again in that functional, on its own lattice, and HSE06's are single points on the r²SCAN+rVV10 structures. Energies, gaps and charges are taken on four k-points that include Γ, after a search for lower electronic states, which also tries spin in the main method, and in the others if the gap is narrow. A gap is between the last filled and the first empty level there, a defect's included. The smooth cutoff is centred at 570 eV, or 510 eV in HSE06. The film is a bulk cell with no surfaces, whose plane is held at this strain from the same composition's stress-free wurtzite phase (positive is tensile). Its height is free. The cations are in one fixed quasi-random arrangement. Coordinations are Hoppe's effective ones, with their weighted bond lengths. PET-MAD tried each compensating vacancy or guest anion on each site in turn, separately in each stress-free phase. The layered structure is the wurtzite's own cell, relaxed with each column's mean buckling held at zero, so it needn't be a minimum. Two cells' levels are lined up by the mean electrostatic potential at their N atoms. There is no vibrational, surface or interface energy.", "known_errors": ["The checks against measurements give mean differences, for r²SCAN+rVV10 unless another method is named. Our marks were set beforehand. A value's is in brackets, and changes between compositions or stresses have to be within 50% of their size, with 80% going the right way.", "The lattice constant a, against AlScN and GaScN films: 0.8% off on 13 values (mark 1%); the changes are 31% off; 9 of 9 go the right way. This met our marks.", "The ratio c/a, against AlScN, AlBN, GaScN and ZnMgO films: 0.9% off on 20 values (mark 1.5%); the changes are 33% off; 12 of 12 go the right way. This met our marks.", "The HSE06 gap, against AlScN, AlBN, AlYN and ZnMgO films: 12% off on 13 values (mark 10%); the changes are 39% off; 7 of 8 go the right way. This missed our marks.", "The dopant's share past which rock salt is lower than wurtzite, against where it first appears in films: 33% off on 4 values (mark 25%). This missed our marks. It's 49% against 35 to 40% in AlScN, 37% against 58% in ZnMgO, and 19% against 30% in AlCrN.", "Other dopants weren't checked, nor the effects of vacancies or strain.", "VASP's r²SCAN+rVV10 differs by 1% on 7 energies (of 339 meV per formula unit on average).", "In undoped crystals, on 33 energies (of 350 meV per formula unit on average), the differences from the RPA are 3% for r²SCAN+rVV10, 5% for r²SCAN, 9% for PBEsol, 6% for LDA and 4% for HSE06.", "A doped cell's stress-free phases are searched twice, the second time harder. So a lower form may remain.", "Another quasi-random arrangement of the dopants changed 36 energies between phases by 5% on average, and 27 meV per formula unit at most."], "energy_over_the_wurtzite_phase_meV_per_formula_unit": {"layered hexagonal (held flat)": {"r²SCAN+rVV10": 321.4, "r²SCAN": 328.2, "PBEsol": 275.2, "LDA": 275.9, "HSE06": 315.6, "methods_agree_on_the_sign": "yes"}}, "lowest_of_these": {"r²SCAN+rVV10": "wurtzite", "r²SCAN": "wurtzite", "PBEsol": "wurtzite", "LDA": "wurtzite", "HSE06": "wurtzite"}, "changes": {"from": "Al0.75Sc0.25N with Zr on 6.25% of the cation sites and compensating vacancies on 2.08% of the cation sites, as a (0001) film at 0% biaxial strain", "the layered hexagonal (held flat) phase's energy over the wurtzite phase's, in meV per formula unit": {"r²SCAN+rVV10": 120.8, "r²SCAN": 119.0, "PBEsol": 116.6, "LDA": 120.6, "HSE06": 118.7, "methods_agree_on_the_sign": "yes"}, "the wurtzite phase's gap, in eV": {"r²SCAN+rVV10": -0.05, "r²SCAN": -0.06, "PBEsol": -0.02, "LDA": 0.02, "HSE06": -0.06, "methods_agree_on_the_sign": "too close to tell"}, "the wurtzite phase's last filled and first empty levels, in eV": {"HSE06": [0.06, -0.01]}}, "phases": {"wurtzite": {"search": "PET-MAD relaxed 17 starts, of which 17 kept this phase, and r²SCAN+rVV10 refined 1.", "r²SCAN+rVV10": {"a_A": 3.21, "c_A": 5.044, "c_over_a": 1.571, "mean_u": 0.3935, "least_and_most_buckling_of_a_column_A": [0.07, 0.66], "volume_per_cation_site_A3": 22.51, "by_element": {"Al": {"coordination": 4.0, "bond_A": 1.888, "bader_charge_e": 2.5}, "Sc": {"coordination": 4.0, "bond_A": 2.064, "bader_charge_e": 1.88}, "Zr": {"coordination": 4.4, "bond_A": 2.091, "bader_charge_e": 2.31}, "N": {"coordination": 3.7, "bond_A": 1.927, "bader_charge_e": -2.28}}, "mean_stress_in_the_plane_GPa": -6.6}, "r²SCAN": {"a_A": 3.213, "c_A": 5.058}, "PBEsol": {"a_A": 3.218, "c_A": 5.031}, "LDA": {"a_A": 3.195, "c_A": 4.981}, "gap_eV": {"r²SCAN+rVV10": 2.72, "r²SCAN": 2.73, "PBEsol": 2.38, "LDA": 2.39, "HSE06": 3.53}, "lowest_sites_found": [{"what": "cation vacancy", "bonded_sites": ["N", "N", "N", "N"], "nearest_dopant_A": 3.1}]}, "layered hexagonal (held flat)": {"r²SCAN+rVV10": {"a_A": 3.21, "c_A": 4.625, "c_over_a": 1.441, "mean_u": 0.5, "least_and_most_buckling_of_a_column_A": [0.0, 0.0], "volume_per_cation_site_A3": 20.64, "by_element": {"Al": {"coordination": 3.3, "bond_A": 1.815, "bader_charge_e": 2.51}, "Sc": {"coordination": 4.1, "bond_A": 2.021, "bader_charge_e": 1.85}, "Zr": {"coordination": 4.3, "bond_A": 2.029, "bader_charge_e": 2.3}, "N": {"coordination": 3.2, "bond_A": 1.863, "bader_charge_e": -2.28}}, "mean_stress_in_the_plane_GPa": -32.5}, "r²SCAN": {"a_A": 3.213, "c_A": 4.653}, "PBEsol": {"a_A": 3.218, "c_A": 4.585}, "LDA": {"a_A": 3.195, "c_A": 4.528}, "gap_eV": {"r²SCAN+rVV10": 2.0, "r²SCAN": 2.05, "PBEsol": 1.55, "LDA": 1.48, "HSE06": 2.74}, "last_filled_and_first_empty_levels'_shifts_from_the_wurtzite_phase_eV": {"HSE06": [0.54, -0.25]}}}, "r²SCAN+rVV10_structure_of_the_wurtzite_phase": {"cell_A": [[9.631, 0.0, 0.0], [0.0, 11.12, 0.0], [0.0, 0.0, 10.088]], "fractional_positions": {"Al": "0.0003 0.0042 0.0034; 0.1613 0.2511 0.0027; 0.9997 0.1634 0.2522; 0.1639 0.4067 0.2486; 0.9967 0.9994 0.5039; 0.1533 0.2536 0.5013; 0.9976 0.1621 0.7558; 0.1643 0.4172 0.7560; 0.0003 0.4911 0.9987; 0.1581 0.9232 0.2584; 0.0070 0.4989 0.5049; 0.1608 0.7539 0.5135; 0.9928 0.6696 0.7536; 0.1618 0.9214 0.7508; 0.3295 0.1724 0.2657; 0.5008 0.4077 0.2641; 0.5082 0.2448 0.4973; 0.3312 0.4955 0.0073; 0.4984 0.7575 0.0007; 0.5057 0.9236 0.2611; 0.5127 0.7548 0.5038; 0.5008 0.9161 0.7468; 0.8392 0.2445 0.0043; 0.6670 0.1613 0.2571; 0.6733 0.9972 0.5061; 0.8374 0.2333 0.5037; 0.6717 0.1559 0.7511; 0.8366 0.7585 0.9985; 0.8337 0.9253 0.2584; 0.8303 0.7533 0.5064; 0.6738 0.6846 0.7532; 0.8418 0.9182 0.7493", "Sc": "0.1615 0.7511 0.9823; 0.3279 0.0033 0.0103; 0.4995 0.2508 0.0015; 0.3301 0.9942 0.4859; 0.3267 0.1672 0.7341; 0.5049 0.4169 0.7206; 0.3360 0.6733 0.2457; 0.3326 0.4981 0.4837; 0.3382 0.6668 0.7426; 0.6718 0.9943 0.9952; 0.8230 0.4087 0.2763; 0.6628 0.6704 0.2507", "Zr": "0.9994 0.6685 0.2490; 0.8377 0.4120 0.7100; 0.6716 0.5044 0.9736", "N": "0.9986 0.0024 0.1928; 0.1643 0.2447 0.1933; 0.0015 0.1589 0.4399; 0.1509 0.4103 0.4324; 0.0023 0.0025 0.6915; 0.1410 0.2602 0.6895; 0.0011 0.1657 0.9455; 0.1666 0.4167 0.9464; 0.0031 0.4908 0.1878; 0.1637 0.7666 0.1879; 0.0001 0.6652 0.4550; 0.1441 0.9076 0.4426; 0.0163 0.5129 0.6932; 0.1520 0.7574 0.7063; 0.9803 0.6538 0.9450; 0.1555 0.9274 0.9365; 0.3303 0.0044 0.2274; 0.4994 0.2424 0.2100; 0.3261 0.1793 0.4567; 0.5024 0.4028 0.4485; 0.3310 0.9856 0.6934; 0.5177 0.2359 0.6863; 0.3195 0.1740 0.9404; 0.4867 0.4214 0.9348; 0.3321 0.4857 0.2008; 0.4978 0.7719 0.1851; 0.3332 0.6883 0.4574; 0.5174 0.9163 0.4457; 0.3185 0.4925 0.6875; 0.5154 0.7573 0.6905; 0.3452 0.6588 0.9563; 0.4922 0.9122 0.9329; 0.6679 0.0011 0.2019; 0.8322 0.2370 0.1945; 0.6717 0.1593 0.4444; 0.8527 0.4003 0.4849; 0.6710 0.9934 0.6986; 0.8330 0.2239 0.6901; 0.6795 0.1698 0.9373; 0.8504 0.4013 0.9379; 0.6539 0.4899 0.1865; 0.8369 0.7680 0.1856; 0.6725 0.6846 0.4439; 0.8366 0.9184 0.4471; 0.6762 0.5199 0.7475; 0.8383 0.7560 0.6945; 0.6682 0.6928 0.9475; 0.8533 0.9141 0.9358"}}, "run_times": ["one phase's search with PET-MAD, and its r²SCAN+rVV10 relaxations in our DFT code, 2 runs (95 atoms): 313 to 456 s each on 8 vCPUs (AMD EPYC).", "one phase's r²SCAN+rVV10 relaxations in our DFT code as a clamped film, with starts and steps from PET-MAD (95 atoms): 270 s on 8 vCPUs (Intel Xeon).", "one route's r²SCAN+rVV10 relaxations and elastic bands in our DFT code, with starts and steps from PET-MAD (95 atoms): 651 s on 8 vCPUs (AMD EPYC 9755).", "r²SCAN+rVV10 single points in our DFT code, with a search for lower electronic states and Bader charges (95 atoms): 522 s on 8 vCPUs (AMD EPYC 9755).", "the phases, bands and saddle relaxed again in r²SCAN, in our DFT code, with steps from PET-MAD (95 atoms): 523 s on 8 vCPUs (AMD EPYC 9755).", "r²SCAN single points in our DFT code, with a search for lower electronic states (95 atoms): 247 s on 8 vCPUs (AMD EPYC 9755).", "the phases, bands and saddle relaxed again in PBEsol, in our DFT code, with steps from PET-MAD (95 atoms): 459 s on 8 vCPUs (AMD EPYC 9755).", "PBEsol single points in our DFT code, with a search for lower electronic states (95 atoms): 55 s on 8 vCPUs (AMD EPYC 9755).", "the phases, bands and saddle relaxed again in LDA, in our DFT code, with steps from PET-MAD (95 atoms): 675 s on 8 vCPUs (AMD EPYC 9755).", "LDA single points in our DFT code, with a search for lower electronic states (95 atoms): 56 s on 8 vCPUs (AMD EPYC 9755).", "HSE06 single points in our DFT code, with a search for lower electronic states (95 atoms): 27 s on one H100."]}